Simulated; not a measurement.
{"formula": "Eu(H2PO4)2", "space_group": "P1", "property": "band gap", "method": {"name": "HSE06, without phonons or spin–orbit coupling", "program": "our DFT code", "known_error": "In our tests on three rock-salt chalcogenides of divalent europium, HSE06's gap was 1 to 1.5 eV narrower than the measured one, and we have no test on its other compounds."}, "notes": ["With divalent europium this gap depends on the code: VASP's is usually about 0.3 eV narrower than our DFT code's.", "HSE06 with spin–orbit coupling isn't set up here for magnets.", "Coordinates of k are in the reciprocal axes of the conventional cell.", "The remaining notes are on the crystal's structure and ground state.", "r²SCAN can make the volume of a compound of divalent Eu 5% too small.", "r²SCAN puts europium's filled 4f states too high, so the real gap may be much wider than r²SCAN's.", "r²SCAN+rVV10 can choose the wrong magnetic order, or give one to a crystal that really has none."], "caution": "The crystal's structure or ground state is in some doubt; see the notes after the results.", "values": {"band_gap_eV": 3.1, "gap_type": "direct", "valence_top_at": "Γ", "conduction_bottom_at": "Γ", "least_direct_gap_eV": 3.1, "band_gap_with_spin_orbit_eV": null}, "structure": {"cell": {"a": 5.741, "b": 7.611, "c": 8.21, "alpha": 108.58, "beta": 109.41, "gamma": 94.49}, "sites": [["Eu", "1a", 0, 0, 0], ["Eu", "1a", 0.3605, 0.6058, 0.8332], ["H", "1a", 0.0382, 0.1703, 0.6465], ["H", "1a", 0.2023, 0.8248, 0.435], ["H", "1a", 0.3306, 0.4352, 0.1917], ["H", "1a", 0.4243, 0.2848, 0.4238], ["H", "1a", 0.6059, 0.9788, 0.4863], ["H", "1a", 0.6954, 0.3235, 0.9261], ["H", "1a", 0.7722, 0.6213, 0.3487], ["H", "1a", 0.9392, 0.3194, 0.4101], ["P", "1a", 0.0179, 0.5706, 0.1201], ["P", "1a", 0.3559, 0.0397, 0.7256], ["P", "1a", 0.6751, 0.0482, 0.2674], ["P", "1a", 0.6895, 0.5555, 0.5661], ["O", "1a", 0.0247, 0.6554, 0.3161], ["O", "1a", 0.1357, 0.7071, 0.0574], ["O", "1a", 0.1549, 0.3936, 0.1015], ["O", "1a", 0.2143, 0.2137, 0.7358], ["O", "1a", 0.2279, 0.8994, 0.7787], ["O", "1a", 0.338, 0.9507, 0.5208], ["O", "1a", 0.4385, 0.1279, 0.2402], ["O", "1a", 0.4517, 0.4056, 0.5301], ["O", "1a", 0.6177, 0.5894, 0.3758], ["O", "1a", 0.6298, 0.1308, 0.8481], ["O", "1a", 0.6718, 0.8787, 0.1099], ["O", "1a", 0.6916, 0.7252, 0.7232], ["O", "1a", 0.7398, 0.474, 0.9839], ["O", "1a", 0.7551, 0.0146, 0.4588], ["O", "1a", 0.9107, 0.1993, 0.3026], ["O", "1a", 0.9249, 0.4737, 0.5961]], "relaxed_in": "r²SCAN+rVV10", "starting_structure": "a guess, made by putting other elements into another crystal's structure, and relaxing or resizing it with learned potentials"}, "ground_state": {"method": "r²SCAN+rVV10", "program": "our DFT code", "energy_above_hull_meV_per_atom": 11, "band_gap_eV": 0.75, "magnetic_order": "ferromagnetic", "kind_of_order_is_decided_in_this_method": false}, "notes_on_the_results": {"notes": ["Both edges belong to the majority spin.", "The valence bands are as high at the zone-boundary point k = (0, 0.5, −0.5), to within 0.01 eV.", "The remaining notes are on the crystal's structure and ground state.", "Going by its formulas, the lowest mixture of competing phases holds more trivalent Eu than the crystal does. r²SCAN binds that ion too weakly, and so puts the crystal too low against that mixture.", "The magnetic order is undecided, since the lowest states are too close to rank with confidence.", "The gap depends on the order: in r²SCAN+rVV10 and on the same k-points, another state, with opposed spins and no net moment, has a gap that is 0.07 eV wider."]}, "run_times": {"this_property": ["Our DFT code, HSE06 single point with band energies (30 atoms, 36 k-points, bands at 7 k-points, spin-polarised): 2.3 min on 16 vCPUs (Intel Xeon)."]}}